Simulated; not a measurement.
{"formula": "CsPbAsCl6", "space_group": "P312", "property": "spin–orbit splittings at the band edges", "method": {"name": "r²SCAN with spin–orbit coupling", "program": "dft", "known_error": "In our tests on 11 semiconductors with no atom heavier than tellurium, r²SCAN's split-off energies were typically 5% under the measured ones (in Carrier and Wei, arXiv:cond-mat/0403409), while its gaps are usually too narrow, and its spin splittings have had only one test against measurement (Sakano et al., arXiv:1205.3005)."}, "notes": ["The bands, and so the gap, were made self-consistent with spin–orbit coupling, with no atom moved.", "The remaining notes are on the crystal's structure and ground state.", "Without spin–orbit coupling, the gap in r²SCAN+rVV10 of a halide of Tl or Pb is typically about 10% too narrow.", "With spin–orbit coupling a gap in r²SCAN+rVV10 is usually too narrow, so it needn't be nearer the real one than the gap without."], "caution": "Some of these results are doubtful; see the notes after them.", "structure": {"cell": {"a": 7.052, "c": 7.421}, "sites": [["Cs", "1a", 0, 0, 0], ["Pb", "1d", "1/3", "2/3", 0.5], ["As", "1f", "2/3", "1/3", 0.5], ["Cl", "6l", 0.3885, 0.0404, 0.7017]], "relaxed_in": "r²SCAN+rVV10", "starting_structure": "a calculated one from the Alexandria database"}, "values": {"r²SCAN_gap_without_the_coupling_eV": 3.51, "r²SCAN_gap_with_the_coupling_eV": 3.27, "valence_top_at": "A", "conduction_bottom_at": "A", "valence_spin_splitting_meV": 0, "valence_spin_splitting_coefficient_α_eV_Å": "under 0.05", "conduction_spin_splitting_meV": 0, "conduction_spin_splitting_coefficient_α_eV_Å": "under 0.05"}, "ground_state": {"method": "r²SCAN+rVV10", "program": "dft", "energy_above_hull_meV_per_atom": 119, "magnetic_order": "none"}, "notes_on_the_results": {"notes": ["Without the coupling, the conduction edge at A has three levels within 506 meV. With it, the second pair of levels there lies 690 meV higher than the first, and the third 846 meV higher. The closest fit to one threefold level has a split-off energy of 595 meV. That doesn't count as a value, since levels so far apart may be unrelated, and fit by chance.", "Without the coupling, the valence edge isn't a threefold level that lies clear of the other bands, so it gets no split-off energy.", "Spins at the valence edge: the band's two branches lie within 1 meV of each other. Near A they have no splitting that is linear in k, or one with a coefficient under 0.05 eV Å. The fit gives about 0.015, which is too small to be resolved here.", "Spins at the conduction edge: the band's two branches lie within 1 meV of each other. Near A they have no splitting that is linear in k, or one with a coefficient under 0.05 eV Å. The fit gives about 0.049, which is too small to be resolved here."]}, "run_times": {"this_property": ["r²SCAN single point, 2 runs (9 atoms): 13 s (48 k-points) and 20 s (150 k-points) on 4 vCPUs (Intel Xeon).", "r²SCAN single point with band energies, 2 runs (9 atoms, 48 k-points): 13 s (bands at 3 k-points) and 25 s (bands at 33 k-points) on 4 vCPUs (Intel Xeon).", "r²SCAN+SOC single point with band energies (9 atoms, 48 k-points, with a search for the band edges over many further k-points): 29 s on 16 vCPUs (Intel Xeon).", "Together these used 12 vCPU-minutes."]}}